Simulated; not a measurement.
{"formula": "ZrO2", "space_group": "Pca2_1", "property": "point defect", "of": {"defect": "Dy on Zr's site"}, "method": {"name": "r²SCAN supercell at one k-point, searched from several starting structures in PBEsol, corrected for its size, and set against HSE06's band edges, with the energies of the states that are stable or nearly so from a larger supercell of 192 atoms, with the 4f electrons of Dy held in the core, as many as Dy³⁺ has", "program": "VASP 6.6.1, with our DFT code for the band edges and the permittivity, and pydefect 0.10.1 for the correction", "known_error": "This sort of defect wasn't checked systematically, but donors' levels deeper than 0.1 eV were 0.4 eV from measured ones on average, and anion vacancies' 0.6 eV; any level at which the 4f shell of Dy gains or loses an electron is missing, and so is any charge that needs one, and localised holes were up to 0.8 eV too deep; formation energies were 0.5 eV off for Schottky and Frenkel pairs, nearly all in halides, and a like calculation of neutral oxygen vacancies was 0.8 eV off; those tests had no larger supercell."}, "notes": ["Charges from +1 to −1 were calculated, in a supercell of 96 atoms whose images lie 10.6 Å apart. There, at one mean-value k-point, away from Γ, VASP relaxed 25 defect structures with PBEsol, and then, with r²SCAN, the best at each charge that the defect held. A relaxation stops, often at its first step in the second functional, once it is predicted to gain under 4 meV more in the first or 8 meV in the second, and that gain is counted. One that runs out of steps may have up to 50 meV left. The size correction (after Kumagai and Oba) uses a static permittivity of 22 to 28 by axis.", "The 4f electrons of Dy are held in the core, so any band edge, level or trapping that they would bring is left out.", "The remaining notes are on the crystal's structure and ground state.", "The gap in r²SCAN is typically 20 to 30% too narrow, by our tests."], "caution": "Some of these results are doubtful; see the notes after them.", "values": {"host_band_gap_eV": 5.5, "stable_charges": [1, 0, -1], "transition_levels": [{"charges": "+1/0", "above_valence_band_eV": null, "below_conduction_band_eV": null}, {"charges": "0/-1", "above_valence_band_eV": 0.73, "below_conduction_band_eV": 4.76, "kind": "hole localised at the defect"}], "formation_energy_with_fermi_level_at_valence_band_top_eV": {"+1": 1.21, "0": 1.89, "-1": 2.62}, "formation_energy_with_fermi_level_in_mid_gap_eV": -0.13, "growth_for_these_energies": {"favours_the_defect": "most", "chemical_potentials_from_elements_at_0_K_eV": {"Dy": -8.35, "Zr": -8.98}, "in_equilibrium_with": ["O₂ gas at 1000 K and 1 bar", "solid Dy₄Zr₃O₁₂ (structure by analogy)"]}, "unpaired_electrons_outside_4f_shells": {"+1": 0, "0": 1, "-1": 0}, "capture_of_a_carrier": {"charge_before": 0, "captures": "electron", "zero_phonon_line_eV": 4.76, "relaxation_energy_eV": 1.08, "mean_phonon_energy_meV": 55, "huang_rhys_factor": 19.7, "classical_barrier_to_nonradiative_capture_eV": 3.16, "emission_peak_if_radiative_eV": 3.69, "emission_width_at_300_K_eV": 0.64}}, "structure": {"cell": {"a": 5.287, "b": 5.073, "c": 5.098}, "sites": [["Zr", "4a", 0.0306, 0.2336, 0], ["O", "4a", 0.1342, 0.4323, 0.3582], ["O", "4a", 0.2294, 0.9637, 0.7512]], "relaxed_in": "r²SCAN", "starting_structure": "a calculated one from the Materials Project"}, "ground_state": {"method": "r²SCAN", "program": "our DFT code", "energy_above_hull_meV_per_atom": 17, "magnetic_order": "none"}, "notes_on_the_results": {"notes": ["Aligned by the mean electrostatic potential, HSE06's valence-band top lies 0.73 eV below r²SCAN's, and its conduction-band bottom 0.38 eV above r²SCAN's, whose gap is 4.39 eV with the supercell's settings. Unless it is said below, a deep level stays put while those edges move, so its depth changes by that edge's shift.", "With r²SCAN, VASP also relaxed the states that are stable or nearly so in a larger supercell, of 192 atoms whose images lie 14.4 Å apart, and corrected them likewise. That changed their energies by −0.02 eV at +1, −0.01 eV at 0 with the hole trapped and −0.01 eV at −1. The results include those changes, while the structures, the relaxation that follows a capture and any other state's energy are the first cell's. Counting from the valence-band top, the first cell alone gave (+1/0) unsettled at 0.66 eV; (0/−1) at 0.74 eV.", "The level (+1/0) isn't settled, since if the localised hole comes out too deep, it comes out too near the valence band. The crossing (+1/−1) doesn't depend on that, and lies 0.70 eV above the valence-band top. At the level (0/−1) the hole is localised on a pair of O that were 2.70 Å apart. Its energy is taken from the orbital that it empties, in the distorted cell with that orbital filled, since r²SCAN would spread it out, and moves with the valence-band top from r²SCAN to HSE06.", "At a charge of −1, it has 7 O at 2.16 to 2.35 Å, where Zr had 7 O at 2.04 to 2.27 Å. At a charge of +1, it has 7 O at 2.12 to 2.35 Å, where Zr had 7 O at 2.04 to 2.27 Å, and lies 0.3 Å off the site, and one O atom has moved 0.9 Å off its site. At a charge of 0 the defect has the localised hole. It is shared by two O, which close from 2.70 to 2.44 Å and hold 53% and 25% of its orbital.", "At a charge of 0 the defect can capture an electron from the conduction-band bottom, which frees 4.76 eV. The atoms then move, by 2.2 amu^½ Å in mass-weighted distance, and give 1.08 eV to phonons, so the emission peaks at 3.69 eV. Of that relaxation, 0.29 eV is the correction for the cell's size, mostly for the ions' polarisation beyond it. The motion and its forces are only those within the cell. By the forces that set off that motion, the phonons' mean energy is 55 meV, and so the Huang–Rhys factor is 20. That makes the band 0.57 eV wide at half its height in the cold, and 0.64 eV at 300 K. The two states' parabolas cross 3.2 eV up, which is the classical barrier to capture without light. Any error in HSE06's gap passes into these energies. Stiff modes rule the phonons' mean energy, so the Huang–Rhys factor is a lower bound. This isn't the light of a transition within Dy's own d or f shells, which wasn't calculated. The electron is taken from its band's edge, though by this method it first traps itself in this crystal, by perhaps 0.28 eV, which would lower the zero-phonon line by as much. In our tests in GaN, this method's emission peaks were 0.15 to 0.9 eV too low.", "By this method a hole also traps itself in the perfect crystal, by 0.52 eV, so no more than the rest of its depth binds it to the defect.", "These numbers aren't settled, and are only for information. Counted from the valence-band top, the runs put the level (+1/0) at 0.68 eV.", "O₂ is taken as no richer than at 1000 K and 1 bar, and all else is at 0 K. With the Fermi level less than 2.88 eV below the conduction-band bottom its energy is below zero, so it would form until it had pushed the Fermi level back.", "The charge 0 is stable by only 0.03 eV, which is within this method's error, so it may not be stable at all. This Dy has no valence electron left to give once the defect's charge is −1, so at +1 the further holes are on the host's atoms, some of which may have formed a new bond. Only the nearest neighbours are listed, so longer bonds may be left out. HSE06 often makes so wide a gap too narrow, by a few tenths of an eV or, in the widest, by over 2 eV, so levels may lie further from one edge or both than is given, and one just inside the true gap may be missed. The edges' error also passes into the formation energies of charged states, and of those with a shallow or localised carrier.", "The remaining notes are on the crystal's structure and ground state.", "The crystal lies 17 meV per atom above another structure of this formula, a measured one (COD 2300296) in space group P2_1/c."]}, "run_times": {"this_property": ["Our DFT code, r²SCAN single point (12 atoms, 72 k-points): 4 s on 4 vCPUs (AMD EPYC).", "Our DFT code, HSE06 single point with band energies (12 atoms, 36 k-points, bands at 8 k-points): 55 s on 16 vCPUs (Intel Xeon).", "Our DFT code, r²SCAN single point with band energies (12 atoms, 128 k-points, bands at 4 k-points): 6 s on 4 vCPUs (AMD EPYC).", "Our DFT code, r²SCAN DFPT Γ-point phonons, permittivity and Born charges with their ground state (12 atoms, 72 k-points, further k-points of its own for the field's response): 13 s on 16 vCPUs (AMD EPYC).", "pydefect, finite-size charge corrections, 36 runs: 2 to 4 s each on 4 vCPUs (AMD EPYC), summing to 87 s.", "Its runs, timed or not, include those on the perfect crystal, and any on an element, but not those behind its hull of competing phases."]}}